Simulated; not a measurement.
{"formula": "La6Mg5Sn", "space_group": "Cmmm", "property": "relaxed structure and formation energy", "method": {"name": "r²SCAN", "program": "dft", "known_error": "On alloys and other crystals with few anions or none in our tests, it missed measured formation enthalpies by 0.05 eV per atom and volumes by 1.5% on average. Its competing phases and elements may have used any of our builds. Put on one zero, their energies agreed within 0.13 meV per atom in nine of ten, but about one magnetic run in fifty ended in another state."}, "notes": ["A learned potential took the relaxation's first steps, and DFT finished it. No distortion of lower symmetry was looked for, except any that an order of spins or orbitals brings, so the crystal may be unstable against one.", "The values with spin–orbit coupling rest on a further run, with no atom moved. All the others leave it out.", "The hull is built from a list of measured and predicted phases of these elements, in the same method. Most of those were relaxed by a learned potential and then loosely by DFT, which in a few left the potential's cell as it was.", "The states at the Fermi level are averaged over about 0.1 eV.", "A label such as La1 counts that element's sites, in the structure's order.", "The formation energy is relative to double hcp La, hcp Mg and grey Sn.", "Our list of phases has no other structure of this formula, so none was compared.", "r²SCAN puts grey tin, the reference for Sn, about 0.1 eV per atom too far below white tin, the metal (against the real difference in Mehl et al., arXiv:2010.07168). So a metal's formation energy can be about 0.1 eV too high for each Sn atom, as our fit to measured intermetallics also finds, with a wide scatter. That changes its energy above the hull only where elemental Sn is a competing phase."], "values": {"formation_energy_eV_per_atom": -0.259, "energy_above_hull_meV_per_atom": 27, "cohesive_energy_eV_per_atom": 3.21, "band_gap_eV": 0.0, "states_at_fermi_level_per_eV_per_atom": 1.01, "unenhanced_sommerfeld_coefficient_mJ_per_K2_per_mol_of_atoms": 2.39, "density_g_per_cm3": 4.74, "volume_Å3_per_atom": 31.34, "magnetic_order": "none", "formation_energy_with_spin_orbit_eV_per_atom": -0.261, "band_gap_with_spin_orbit_eV": 0.0, "states_at_fermi_level_with_spin_orbit_per_eV_per_atom": 1.02, "dimensions_of_bonding": 3, "is_polar": false, "nearest_neighbours_Å": {"La–Mg": 3.37, "La–Sn": 3.41}, "neighbours": {"La1": "2 Sn at 3.41 Å, 6 Mg (2 at 3.46, 2 at 3.47 and 2 at 3.52 Å) and 6 La (1 at 3.85, 4 at 3.96 and 1 at 4.05 Å)", "La2": "7 Mg at 3.37 to 3.48 Å, 1 Sn at 3.42 Å and 6 La at 3.93 to 4.04 Å", "Mg1": "8 La (4 at 3.41 and 4 at 3.47 Å)", "Mg2": "8 La (4 at 3.43, 2 at 3.46 and 2 at 3.48 Å)", "Mg3": "8 La (2 at 3.37, 4 at 3.45 and 2 at 3.52 Å)", "Sn": "8 La (4 at 3.41 and 4 at 3.42 Å) [cube]"}, "shortest_distances_of_other_pairs_Å": {"Mg–Mg": 3.81, "Mg–Sn": 3.95}, "lowest_mixture_of_other_formulas": [{"formula": "LaMg", "space_group": "Pm-3m", "share_of_atoms": 0.611, "formation_energy_eV_per_atom": -0.125, "structure_is_from": "the Materials Project"}, {"formula": "La5Sn3", "space_group": "P6_3/mcm", "share_of_atoms": 0.222, "formation_energy_eV_per_atom": -0.832, "structure_is_from": "the Materials Project"}, {"formula": "LaMg2", "space_group": "Fd-3m", "share_of_atoms": 0.167, "formation_energy_eV_per_atom": -0.15, "structure_is_from": "the Materials Project"}], "energy_above_that_mixture_meV_per_atom": 27}, "structure": {"cell": {"a": 5.627, "b": 16.923, "c": 7.9}, "sites": [["La", "4k", 0, 0, 0.2563], ["La", "8n", 0, 0.3355, 0.2489], ["Mg", "2b", 0.5, 0, 0], ["Mg", "4i", 0, 0.1661, 0], ["Mg", "4j", 0, 0.1742, 0.5], ["Sn", "2c", 0.5, 0, 0.5]], "relaxed_in": "r²SCAN", "before_relaxation": {"source": "a calculated one from the Alexandria database", "space_group": "Cmmm", "cell": {"a": 5.598, "b": 16.847, "c": 7.882}, "sites": [["La", "4k", 0, 0, 0.255], ["La", "8n", 0, 0.3353, 0.2496], ["Mg", "2b", 0.5, 0, 0], ["Mg", "4i", 0, 0.1665, 0], ["Mg", "4j", 0, 0.1728, 0.5], ["Sn", "2c", 0.5, 0, 0.5]]}}, "notes_on_the_results": {"notes": ["The relaxed crystal is itself among the listed phases, one from Alexandria.", "No lower state came from starting with parallel or opposed spins. The first, coarse run had moments, which died in the relaxation."]}, "run_times": {"relaxation_and_ground_state": ["The learned potential PET-MAD, first guess at the structure, which DFT may not use (12 atoms): 10 s on 4 vCPUs (Intel Xeon).", "r²SCAN single point, 2 runs (12 atoms): 14 s (120 k-points, light settings) and 30 s (24 k-points, spin-polarised) on 4 vCPUs (AMD EPYC).", "r²SCAN single point, 10 runs: from 12 s to 32 s (both of those: 12 atoms, 120 k-points, spin-polarised, light settings) on 16 vCPUs (AMD EPYC), summing to 2.9 min.", "r²SCAN relaxation, 2 runs (12 atoms, 120 k-points, spin-polarised, 5 steps): 26 to 33 s each on 16 vCPUs (AMD EPYC).", "r²SCAN single point with band energies (12 atoms, 144 k-points, bands at 118 k-points): 18 s on 16 vCPUs (AMD EPYC).", "r²SCAN single point with density of states (12 atoms, 48 k-points, 384-point k-mesh for the density of states): 12 s on 16 vCPUs (AMD EPYC).", "r²SCAN+SOC single point with density of states (12 atoms, 48 k-points, 384-point k-mesh for the density of states): 42 s on 16 vCPUs (AMD EPYC).", "Together these used 85 vCPU-minutes."]}}